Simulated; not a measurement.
{"formula": "CoRh3Sb4", "space_group": "Pm", "property": "electric field gradients and quadrupole couplings", "method": {"name": "r²SCAN", "program": "dft", "known_error": "In our tests on 74 crystals, none a known magnet or with a U, 83 quadrupole couplings lay typically 10% from the measured ones, but small ones can be far off, and in four salts with nearly degenerate d orbitals Fe's Mössbauer splittings were mostly 1.6 to 3 times too large."}, "notes": ["The gradients are for atoms at rest. Vzz is the tensor's principal value of largest size. A coupling is the size of eQVzz/h, for the isotope's tabulated quadrupole moment Q (Stone, IAEA, INDC(NDS)-0833, 2021). A site's number counts its element's sites in the structure's order.", "Spin–orbit coupling is left out, which can move the gradients at and beside Sb. In our tests it moved some heavy elements' by next to nothing, and Bi's in Bi₂Se₃ by over half.", "The gradients are those of the magnetic state, whose order, uneven filling of the orbitals or slight distortion can give a site a gradient or an asymmetry that the structure's symmetry forbids. Where it makes a site's atoms differ, the largest is given. An NQR line leaves out the hyperfine field of that order, which would split it.", "The remaining notes are on the crystal's structure and ground state.", "r²SCAN puts the magnetic metals Cr, Fe and Co too low in energy beside many of their compounds, so one that has been made can seem unstable, most of all where that element is among its competing phases."], "caution": "Some of these results are doubtful; see the notes after them.", "structure": {"cell": {"a": 5.531, "b": 3.943, "c": 6.825, "beta": 90.12}, "sites": [["Co", "1a", 0, 0, 0], ["Rh", "1a", 0.4996, 0, 0.0196], ["Rh", "1b", 0.4927, 0.5, 0.4943], ["Rh", "1b", 0.9919, 0.5, 0.5223], ["Sb", "1a", 0.2256, 0, 0.3379], ["Sb", "1a", 0.7332, 0, 0.6807], ["Sb", "1b", 0.2504, 0.5, 0.8472], ["Sb", "1b", 0.7727, 0.5, 0.1699]], "relaxed_in": "r²SCAN", "starting_structure": "a calculated one from the Open Quantum Materials Database"}, "values": {"sites": {"Co": {"Vzz_1e21_V_per_m2": -0.92, "asymmetry": 0.67, "isotope": "59Co", "quadrupole_coupling_size_MHz": 9.38, "highest_NQR_line_MHz": 1.91}, "Rh1": {"Vzz_1e21_V_per_m2": -3.38, "asymmetry": 0.07}, "Rh2": {"Vzz_1e21_V_per_m2": -4.93, "asymmetry": 0.13}, "Rh3": {"Vzz_1e21_V_per_m2": -5.34, "asymmetry": 0.07}, "Sb1": {"Vzz_1e21_V_per_m2": 7.22, "asymmetry": 0.56, "Vzz_axis": "at 52° to its shortest bond (to Co)", "isotope": "121Sb", "quadrupole_coupling_size_MHz": 94.8, "highest_NQR_line_MHz": 27.0}, "Sb2": {"Vzz_1e21_V_per_m2": 8.9, "asymmetry": 0.55, "Vzz_axis": "at 67° to its shortest bond (to Co)", "isotope": "121Sb", "quadrupole_coupling_size_MHz": 117, "highest_NQR_line_MHz": 33.3}, "Sb3": {"Vzz_1e21_V_per_m2": 10.8, "asymmetry": 0.09, "Vzz_axis": "at 50° to its shortest bond (to Co)", "isotope": "121Sb", "quadrupole_coupling_size_MHz": 142, "highest_NQR_line_MHz": 42.6}, "Sb4": {"Vzz_1e21_V_per_m2": 9.94, "asymmetry": 0.1, "Vzz_axis": "at 77° to its shortest bond (to Co)", "isotope": "121Sb", "quadrupole_coupling_size_MHz": 131, "highest_NQR_line_MHz": 39.1}}}, "ground_state": {"method": "r²SCAN", "program": "dft", "energy_above_hull_meV_per_atom": 67, "magnetic_order": "antiferromagnetic"}, "notes_on_the_results": {"notes": ["By Löwdin's projections, Sb2's p orbital along the axis of Vzz holds 1.05 electrons, and the two across it 1.11 each on average; Sb3's p orbital along the axis of Vzz holds 1.06 electrons, and the two across it 1.13 each on average; Sb4's p orbital along the axis of Vzz holds 1.05 electrons, and the two across it 1.14 each on average. These counts move charge from anions to cations, so they compare only between sites with like neighbours, and to about 0.03 electron. In our tests an imbalance of under 0.2 electron followed the gradient poorly.", "At Co, Rh1, Rh2 and Rh3, a coarser mesh of k-points may change the gradient by up to a quarter, or by 0.04 × 10²¹ V/m² where it is small.", "The remaining notes are on the crystal's structure and ground state.", "Only some starts reach its moments, and DFT often gives such a metal moments that the real one lacks, so this one's may not be real."]}, "run_times": {"this_property": ["r²SCAN single point with electric field gradients, 2 runs (16 atoms, spin-polarised): 2.2 min (300 k-points) and 3.3 min (648 k-points) on 16 vCPUs (AMD EPYC).", "r²SCAN single point (16 atoms, 384 k-points, spin-polarised): 2.9 min on 16 vCPUs (AMD EPYC).", "Together these used 2.2 vCPU-hours."]}}